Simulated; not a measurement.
{"formula": "Sm2ThS5", "space_group": "Pnma", "property": "elastic stiffness", "method": {"name": "r²SCAN, from the stresses under strains of about 1% with the atoms relaxed, at 0 K", "program": "our DFT code", "known_error": "In our tests of r²SCAN on semiconductors and insulators without moments, the bulk modulus was typically 6% from the measured one (167 crystals), and the shear modulus 4%, mostly too high (57)."}, "notes": ["The constants are the independent ones, in Voigt's notation, with x along a and y in the plane of a and b.", "The first three moduli are a polycrystal's, as Hill's means of Reuss's and Voigt's bounds, and they give the sound speeds and the Debye temperature. The hydrostatic bulk modulus is a single crystal's, in the limit of zero pressure. The minimum conductivity is Cahill's estimate of what vibrations alone would carry in the same solid fully disordered, at high temperature, and isn't the crystal's.", "An elastically stable crystal can still have unstable vibrations.", "With 4f held in the core, any softening from those electrons' order or their response to a strain is left out. In our tests on 19 such crystals of trivalent lanthanides, eight of them elements, the bulk modulus was typically 4% from the measured one.", "The values leave out spin–orbit coupling.", "The remaining notes are on the crystal's structure and ground state.", "Sm is calculated as trivalent, with its 4f electrons held in the core, so their moment and levels are left out. Its PAW file is pslibrary's, regenerated with an added f projector that was set by agreement with VASP.", "Sm's empty 4f level may really lie below the conduction band, and narrow the gap.", "The gap in r²SCAN is typically 20 to 30% too narrow, by our tests.", "The ground state's values with spin–orbit coupling are our DFT code's without it, plus the changes that VASP finds in r²SCAN, since our DFT code can't add it with our PAW files that hold 4f electrons in the core."], "structure": {"cell": {"a": 12.027, "b": 8.163, "c": 7.53}, "sites": [["Sm", "8d", 0.1791, 0.0013, 0.0139], ["Th", "4c", 0.4911, 0.25, 0.0777], ["S", "4c", 0.2179, 0.25, 0.2958], ["S", "4c", 0.3145, 0.25, 0.8246], ["S", "4c", 0.4993, 0.25, 0.4613], ["S", "8d", 0.1034, 0.0435, 0.6603]], "relaxed_in": "r²SCAN", "starting_structure": "a calculated one from the Materials Project"}, "values": {"bulk_modulus_GPa": 77.1, "shear_modulus_GPa": 40.7, "young_modulus_GPa": 104, "poisson_ratio": 0.28, "elastically_stable": true, "elastic_constants_GPa": {"C11": 112, "C12": 52.6, "C13": 52.8, "C22": 152, "C23": 48.0, "C33": 128, "C44": 42.9, "C55": 43.7, "C66": 39.8}, "density_g_per_cm3": 6.23, "hydrostatic_bulk_modulus_GPa": 76.7, "bulk_modulus_bounds_GPa": [76.7, 77.5], "shear_modulus_bounds_GPa": [40.3, 41.1], "universal_anisotropy_index": 0.11, "bulk_over_shear_modulus": 1.89, "young_moduli_along_x_y_z_GPa": [81.6, 122, 98.4], "linear_compressibilities_along_x_y_z_per_TPa": [5.31, 3.37, 4.37], "longitudinal_sound_speed_km_per_s": 4.59, "transverse_sound_speed_km_per_s": 2.56, "mean_sound_speed_km_per_s": 2.85, "debye_temperature_K": 298, "minimum_lattice_thermal_conductivity_W_per_m_K": 0.67}, "ground_state": {"method": "r²SCAN", "program": "our DFT code", "energy_above_hull_meV_per_atom": 9, "magnetic_order_without_4f_moments": "none"}, "run_times": {"this_property": ["Our DFT code, r²SCAN relaxation in a fixed cell for the elastic constants, 7 runs (32 atoms, 24 k-points): from 24 s (4 steps) to 3.1 min (5 steps) on 16 vCPUs, summing to 8.7 min."]}}